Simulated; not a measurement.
{"formula": "C13H13AgN6O4", "space_group": "P-1", "property": "orbital make-up of the electronic states", "method": {"name": "r²SCAN+rVV10, with Löwdin's projections of the states", "program": "our DFT code", "known_error": "In our tests on 61 crystals, our DFT code and VASP agreed within 0.05 eV on a centre and 1 point on a share nine times in ten, but another choice of orbitals often changes a share by 10 to 60% of itself, and typically moves a centre by 0.1 eV, or by 0.3 for an early metal's d and 0.7 for a metal's p."}, "notes": ["Our DFT code projects the states on free atoms' orbitals, made orthogonal by Löwdin's method, and our own script averages over energy, so counts and shares are approximate.", "A shell's centre is the mean energy of the middle 80% of its filled states, over all its element's atoms, and its marks are the means around their 10% and 90% points. Its count includes its share of the bonds, so a formally empty shell has one too.", "What a shell has below the lowest energy that is counted, as in the 2s bands of N, O and F, is left out, so its count can be short.", "Energies are from the valence-band top, and states are counted down to −12 eV. A shell may have gaps between its marks, so its centre is a mean and needn't be a level. Weight in a distant band can pull a mark far out, and the centre too.", "The shares of the highest filled and the lowest empty state are means over any states that are degenerate with them. Those within 0.3 eV can differ, since a flatter band nearby can outweigh that state.", "The rest of the states lies in shells that aren't named, such as most elements' outer s, or in no orbital, as between the atoms. Most metals' empty p shells aren't projected on, so their neighbours' counts and shares take in part of that weight.", "The remaining notes are on the crystal's structure and ground state.", "r²SCAN+rVV10 puts Cu's and Ag's filled d levels too high, so such a compound's gap is typically 0.6 to 1.1 eV too narrow, and can close."], "values": {"filled_shells": {"Ag 4d": {"electrons_per_atom": 9.9, "centre_eV": -2.16, "lower_mark_eV": -3.9, "upper_mark_eV": -0.7}, "C 2p": {"electrons_per_atom": 2.6, "centre_eV": -5.47, "lower_mark_eV": -9.6, "upper_mark_eV": -1.5}, "O 2p": {"electrons_per_atom": 4.4, "centre_eV": -4.06, "lower_mark_eV": -8.8, "upper_mark_eV": -1.0}, "N 2p": {"electrons_per_atom": 3.0, "centre_eV": -5.71, "lower_mark_eV": -9.6, "upper_mark_eV": -1.6}, "H 1s": {"electrons_per_atom": 0.6, "centre_eV": -6.12, "lower_mark_eV": -9.7, "upper_mark_eV": -3.2}}, "shares_within_0.3_eV_of_the_valence_band_top_percent": {"N 2p": 35, "C 2p": 25, "O 2p": 21, "Ag 4d": 14, "H 1s": 2, "the rest": 3}, "shares_within_0.3_eV_of_the_conduction_band_bottom_percent": {"C 2p": 54, "N 2p": 31, "O 2p": 7, "H 1s": 1, "the rest": 7}, "shares_of_the_highest_filled_state_percent": {"N 2p": 32, "C 2p": 22, "Ag 4d": 21, "O 2p": 21, "H 1s": 2, "the rest": 3}, "shares_of_the_lowest_empty_state_percent": {"C 2p": 62, "N 2p": 27, "O 2p": 2, "H 1s": 1, "the rest": 8}}, "structure": {"cell": {"a": 7.068, "b": 7.859, "c": 13.553, "alpha": 80.67, "beta": 78.21, "gamma": 72.59}, "sites": [["Ag", "2i", 0.0148, 0.477, 0.3973], ["C", "2i", 0.0642, 0.8416, 0.8757], ["C", "2i", 0.0889, 0.1293, 0.1929], ["C", "2i", 0.0954, 0.9368, 0.6325], ["C", "2i", 0.1034, 0.0938, 0.5708], ["C", "2i", 0.1202, 0.8318, 0.2996], ["C", "2i", 0.117, 0.6764, 0.9337], ["C", "2i", 0.151, 0.9754, 0.8834], ["C", "2i", 0.2399, 0.0825, 0.4774], ["C", "2i", 0.2538, 0.6458, -0.0006], ["C", "2i", 0.2899, 0.9437, 0.9482], ["C", "2i", 0.3267, 0.7627, 0.5291], ["C", "2i", 0.3418, 0.7789, 0.0066], ["C", "2i", 0.4284, 0.3286, 0.2641], ["O", "2i", 0.1002, 0.4234, 0.7707], ["O", "2i", 0.3426, 0.3462, 0.645], ["O", "2i", 0.4034, 0.1703, 0.3272], ["O", "2i", 0.4045, 0.2946, 0.7996], ["N", "2i", 0.0322, 0.7626, 0.386], ["N", "2i", 0.0486, 0.0131, 0.2852], ["N", "2i", 0.2011, 0.7671, 0.6141], ["N", "2i", 0.2555, 0.221, 0.4126], ["N", "2i", 0.2834, 0.3545, 0.7396], ["N", "2i", 0.3522, 0.9077, 0.4637], ["H", "2i", 0.0852, 0.2578, 0.2149], ["H", "2i", 0.0556, 0.57, 0.9246], ["H", "2i", 0.1099, 0.106, 0.8402], ["H", "2i", 0.2414, 0.0674, 0.1557], ["H", "2i", 0.2385, 0.7574, 0.246], ["H", "2i", 0.2892, 0.4025, 0.2349], ["H", "2i", 0.2951, 0.5163, 0.0436], ["H", "2i", 0.3557, 0.0498, 0.9526], ["H", "2i", 0.4214, 0.6357, 0.5048], ["H", "2i", 0.4512, 0.7527, 0.0567], ["H", "2i", 0.4546, 0.88, 0.3993], ["H", "2i", 0.472, 0.4148, 0.3057], ["H", "2i", 0.4523, 0.7174, 0.7982]], "relaxed_in": "r²SCAN+rVV10", "starting_structure": "a measured one from the Crystallography Open Database"}, "ground_state": {"method": "r²SCAN+rVV10", "program": "our DFT code", "energy_above_hull_meV_per_atom": 372, "magnetic_order": "none"}, "run_times": {"this_property": ["Our DFT code, r²SCAN+rVV10 single point with density of states (74 atoms, 48 k-points, 360-point k-mesh for the density of states): 3.4 min on 16 vCPUs (AMD EPYC)."]}}